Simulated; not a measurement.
{"formula": "In2Se5", "space_group": "C2/m", "property": "one free layer's structure and bands, and the energy to peel it off the crystal", "method": {"name": "r²SCAN+rVV10, with HSE06 for the gap that is marked so", "program": "dft", "known_error": "In our tests its exfoliation energies lay within the wide scatter of measurements for three crystals and 35% under the one measurement for a fourth, the gaps of 11 monolayers were on average a fifth narrower than tunnelling spectra give on a substrate (which itself narrows them), and the ionisation energies of three dichalcogenides were within 0.15 eV of the usual values on a substrate, so that with the narrow gaps their affinities came out 0.4 to 0.6 eV too large, while wide-gap BN's ionisation energy was 1.5 eV too small. Those tests were all without HSE06."}, "notes": ["Here k is in the reciprocal vectors of the layer's cell.", "The layer's values leave out spin–orbit coupling.", "The shortest contact between the crystal's layers is Se–Se.", "The layer was relaxed with about 14 Å of vacuum between its images, keeping its symmetry, and wasn't tested for distortions or unstable vibrations. Its cell is converged to about 0.3% by its stress, with any steps made between relaxations in fixed cells.", "The space group and the ground state are the bulk crystal's, as are the sizes of the errors in the later notes, though their warnings about the method hold for the layer too."], "caution": "Some of these results are doubtful; see the notes after them.", "values": {"exfoliation_energy_meV_per_Å2": 18.4, "exfoliation_energy_meV_per_atom": 80, "exfoliation_energy_from_a_better_stacking_meV_per_Å2": 18.8, "layer_band_gap_eV": 1.46, "layer_gap_is_direct": null, "layer_least_direct_gap_eV": 1.51, "layer_least_direct_gap_at": "k = (0, 0.5)", "layer_band_gap_hse06_eV": 2.03, "layer_ionisation_energy_eV": 5.71, "layer_electron_affinity_eV": 4.25, "layer_magnetic_order": "none", "layer_thickness_between_outermost_nuclei_Å": 3.59, "layer_strain_when_freed_percent": 0.0, "layer_spacing_in_the_crystal_Å": 6.26, "shortest_contact_between_layers_Å": 3.74}, "structure": {"free_layer": {"layer_group_in_its_standard_setting": "c2/m11", "cell": {"a": 3.935, "b": 7.988, "gamma": 104.26}, "columns": ["element", "x", "y", "height_Å"], "atoms": [["In", 0.6837, 0.3674, -1.016], ["In", 0.3163, 0.6326, 1.016], ["Se", 0.5283, 0.0566, -1.795], ["Se", 0.288, 0.5761, -1.633], ["Se", 0.0, 0.0, 0.0], ["Se", 0.712, 0.4239, 1.633], ["Se", 0.4717, 0.9434, 1.795]], "relaxed_in": "r²SCAN+rVV10"}, "bulk_crystal": {"cell": {"a": 12.684, "b": 3.935, "c": 9.192, "beta": 123.75}, "sites": [["In", "4i", 0.3883, 0, 0.6129], ["Se", "2a", 0, 0, 0], ["Se", "4i", 0.1761, 0, 0.6113], ["Se", "4i", 0.4022, 0, 0.0926]], "relaxed_in": "r²SCAN+rVV10", "starting_structure": "a calculated one from the Open Quantum Materials Database"}}, "ground_state": {"method": "r²SCAN+rVV10", "program": "dft", "energy_above_hull_meV_per_atom": 55, "magnetic_order": "none"}, "notes_on_the_results": {"notes": ["By an estimate from runs of rigid layers, the crystal would gain 0.4 meV/Å² by sliding its layers to another stacking.", "The layer's gap comes out indirect, with its valence top at k = (0, 0.5) and its conduction bottom at a point near k = (0, 0.14), but by under 0.1 eV, too little for the method to settle.", "In HSE06, by the DFT code, at the same positions and without spin–orbit coupling, the layer's gap is 2.03 eV, direct or nearly so. The crystal's gap in HSE06 is 1.53 eV.", "The remaining notes are on the crystal's structure and ground state.", "Another structure of this formula, one built by analogy with a form of In₂Te₅, in space group Cc, lies 36 meV per atom below the crystal.", "At its size, the gap in r²SCAN+rVV10 is typically 20 to 40% too narrow, by our tests, and can be under half the real one."]}, "run_times": {"this_property": ["r²SCAN+rVV10 single point, 9 runs (7 atoms): from 11 s to 18 s (both of those: 90 k-points) on 4 vCPUs (AMD EPYC), summing to 2.2 min.", "r²SCAN+rVV10 relaxation in a fixed cell (7 atoms, 18 k-points, cell with vacuum, 4 steps): 18 s on 4 vCPUs (AMD EPYC).", "r²SCAN+rVV10 single point with band energies (7 atoms, 18 k-points, bands at 63 k-points, cell with vacuum): 12 s on 16 vCPUs (AMD EPYC).", "r²SCAN+rVV10 single point with band energies (7 atoms, 18 k-points, bands at 21 k-points, cell with vacuum): 14 s on 4 vCPUs (AMD EPYC).", "HSE06 single point with band energies (7 atoms, 40 k-points, bands at 3 k-points, cell with vacuum): 30 s on 32 vCPUs (AMD EPYC).", "HSE06 single point with band energies (7 atoms, 108 k-points, bands at 5 k-points): 32 s on 16 vCPUs (AMD EPYC).", "Together these used 39 vCPU-minutes."]}}